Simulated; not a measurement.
{"formula": "CsKZrS3", "space_group": "C2/c", "property": "point defect", "of": {"defect": "S vacancy", "site": ["S", "4e", 0, 0.792, 0.25]}, "method": {"name": "HSE06 supercell at one k-point, with the atoms held where r²SCAN+rVV10 left them after a search in PBEsol, and corrected for its size", "program": "VASP 6.6.1, with our DFT code for the band gap and the permittivities, and pydefect 0.10.1 for the correction", "known_error": "Seven anion vacancies' levels were 0.5 eV from measured ones on average."}, "notes": ["Charges from +2 to 0 were calculated, in a supercell of 48 atoms whose images lie 11.3 Å apart. There, at one mean-value k-point, away from Γ, VASP relaxed seven defect structures with PBEsol, and then, with r²SCAN+rVV10, the best at each charge that the defect held. A relaxation stops, often at its first step in the second functional, once it is predicted to gain under 4 meV more in the first or 8 meV in the second, and that gain is counted. One that runs out of steps may have up to 50 meV left. The size correction (after Kumagai and Oba) uses a static permittivity of 7.5 to 14.9 by axis. Of two sites it is on the one that is lowest at a charge of +2, by 0.40 eV in PBEsol. Its other charges were started only there, and on another site its levels may differ.", "Each charge's spin was chosen at a k-point that splits degenerate levels, and in PBEsol unless another came close there, so a higher one may be the true one.", "The remaining notes are on the crystal's structure and ground state.", "The gap in r²SCAN+rVV10 is typically 20 to 30% too narrow, by our tests."], "caution": "Some of these results are doubtful; see the notes after them.", "values": {"host_band_gap_eV": 3.0, "stable_charges": [2, 1, 0], "further_charges_may_be_stable": true, "transition_levels": [{"charges": "+2/+1", "above_valence_band_eV": 1.84, "below_conduction_band_eV": 1.16}, {"charges": "+1/0", "above_valence_band_eV": 2.48, "below_conduction_band_eV": 0.52}]}, "structure": {"cell": {"a": 7.427, "b": 14.812, "c": 6.937, "beta": 102.75}, "sites": [["Cs", "4e", 0, 0.2561, 0.25], ["K", "4e", 0, 0.5879, 0.25], ["Zr", "4e", 0, 0.9522, 0.25], ["S", "4e", 0, 0.792, 0.25], ["S", "8f", 0.2179, 0.0408, 0.5029]], "relaxed_in": "r²SCAN+rVV10", "starting_structure": "a calculated one from the Alexandria database"}, "ground_state": {"method": "r²SCAN+rVV10", "program": "our DFT code", "energy_above_hull_meV_per_atom": 22, "magnetic_order": "none"}, "notes_on_the_results": {"notes": ["VASP then ran HSE06 on three of the defect's structures and on the perfect cell, with the atoms held. Those are the states that were stable in r²SCAN or might become so, and the hybrid hasn't tested any other charge. The valence-band top is the perfect cell's highest level, moved by r²SCAN's step from its k-point to the true top, and the gap of 3.0 eV is HSE06's by our DFT code.", "As the Fermi level rises through the gap, the defect's charge goes from +2 to +1, then 0. (+2/+1) lies 1.84 eV above the valence-band top and 1.16 eV below the conduction-band bottom. (+1/0) lies 2.48 eV above the valence-band top and 0.52 eV below the conduction-band bottom. No negative state was found to be stable in the gap.", "Counting from the valence-band top, the study from r²SCAN+rVV10's energies, in the same gap, has (+2/+1) at 1.67 eV; (+1/0) at 2.35 eV.", "At a charge of +2, its nearest Zr (at first 2.37 Å away) moves about 0.35 Å outwards. At a charge of +1, with one unpaired electron and 81% of the atoms' spin on one Zr, its nearest Zr (at first 2.37 Å away) moves about 0.2 Å outwards. At a charge of 0, with two unpaired electrons and 50% of the atoms' spin on one Zr, its nearest Zr (at first 2.37 Å away) moves about 0.2 Å outwards.", "No run was made at a negative charge, since the search stops where PBEsol shows no level of the defect's own for more electrons, so such a state isn't ruled out.", "HSE06 often makes so wide a gap too narrow, by a few tenths of an eV or, in the widest, by over 2 eV, so levels may lie further from one edge or both than is given, and one just inside the true gap may be missed."]}, "run_times": {"this_property": ["Our DFT code, r²SCAN single point, 2 runs (12 atoms): 10 s (24 k-points) and 27 s (120 k-points) on 4 vCPUs (Intel Xeon).", "Our DFT code, r²SCAN single point with band energies (12 atoms, 24 k-points, bands at 82 k-points): 7 s on 16 vCPUs (AMD EPYC).", "Our DFT code, r²SCAN single point with band energies, 2 runs (12 atoms): 17 s (60 k-points, bands at 4 k-points) and 24 s (24 k-points, bands at 40 k-points) on 4 vCPUs (Intel Xeon).", "Our DFT code, HSE06 single point with band energies (12 atoms, 24 k-points, bands at 2 k-points): 57 s on 16 vCPUs (AMD EPYC).", "Our DFT code, r²SCAN DFPT Γ-point phonons, permittivity and Born charges with their ground state (12 atoms, 45 k-points, further k-points of its own for the field's response): 44 s on 16 vCPUs (AMD EPYC).", "pydefect, finite-size charge corrections, 9 runs: 1 to 3 s each on 4 vCPUs (AMD EPYC), summing to 20 s.", "Its runs, timed or not, include those on the perfect crystal, and the semilocal search for the defect's structures."]}}